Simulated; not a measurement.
{"formula": "K5HF4", "space_group": "R-3m", "property": "relaxed structure and formation energy", "method": {"name": "r²SCAN", "program": "dft", "known_error": "On oxides and halides in our tests, it missed measured formation enthalpies by 0.07 eV per atom and volumes by 1% on average. Its competing phases and elements may have used any of our builds. Put on one zero, their energies agreed within 0.13 meV per atom in nine of ten, but about one magnetic run in fifty ended in another state."}, "notes": ["A learned potential took the relaxation's first steps, and DFT finished it. No distortion of lower symmetry was looked for, except any that an order of spins or orbitals brings, so the crystal may be unstable against one.", "The hull is built from a list of measured and predicted phases of these elements, in the same method. Most of those were relaxed by a learned potential and then loosely by DFT, which in a few left the potential's cell as it was.", "A label such as K1 counts that element's sites, in the structure's order.", "The formation energy is relative to bcc K, H₂ molecules and F₂ molecules.", "Our list of phases has no other structure of this formula, so none was compared.", "The gap in r²SCAN is typically 20 to 30% too narrow, by our tests."], "values": {"formation_energy_eV_per_atom": -2.398, "energy_above_hull_meV_per_atom": 3, "cohesive_energy_eV_per_atom": 3.41, "band_gap_eV": 3.89, "gap_is_direct": false, "least_direct_gap_eV": 4.93, "density_g_per_cm3": 2.34, "volume_Å3_per_atom": 19.37, "magnetic_order": "none", "dimensions_of_bonding": 3, "is_polar": false, "nearest_neighbours_Å": {"K–F": 2.67, "K–H": 2.76}, "neighbours": {"K1": "6 F at 2.67 Å [KF₆ octahedron]", "K2": "3 F at 2.67 Å and 3 H at 2.76 Å [KF₃H₃ octahedron]", "K3": "6 F at 2.67 Å [KF₆ octahedron]", "H": "6 K at 2.76 Å", "F1": "6 K at 2.67 Å", "F2": "6 K at 2.67 Å"}, "shortest_distances_of_other_pairs_Å": {"K–K": 3.75}, "lowest_mixture_of_other_formulas": [{"formula": "KF", "space_group": "Fm-3m", "share_of_atoms": 0.8, "formation_energy_eV_per_atom": -2.929, "structure_is_from": "the Materials Project"}, {"formula": "KH", "space_group": "Fm-3m", "share_of_atoms": 0.2, "formation_energy_eV_per_atom": -0.292, "structure_is_from": "the Materials Project"}], "energy_above_that_mixture_meV_per_atom": 3}, "structure": {"cell": {"a": 3.799, "c": 46.507}, "sites": [["K", "3a", 0, 0, 0], ["K", "6c", 0, 0, 0.2026], ["K", "6c", 0, 0, 0.3986], ["H", "3b", 0, 0, 0.5], ["F", "6c", 0, 0, 0.098], ["F", "6c", 0, 0, 0.3007]], "relaxed_in": "r²SCAN", "before_relaxation": {"source": "a calculated one from the Open Quantum Materials Database", "space_group": "R-3m", "cell": {"a": 3.735, "c": 45.799}, "sites": [["K", "3a", 0, 0, 0], ["K", "6c", 0, 0, 0.2018], ["K", "6c", 0, 0, 0.3991], ["H", "3b", 0, 0, 0.5], ["F", "6c", 0, 0, 0.0986], ["F", "6c", 0, 0, 0.3005]]}}, "notes_on_the_results": {"notes": ["The relaxed crystal is itself among the listed phases, one from OQMD.", "No moments survive from a start with parallel spins.", "The band gap is indirect, from a point near k = (0.33, 0.33, 0) to the zone-boundary point k = (0, 0, 1.5). The least direct gap lies at the zone-boundary point k = (0, 0, 1.5). Here k is in the reciprocal axes of the conventional cell."]}, "run_times": {"relaxation_and_ground_state": ["The learned potential PET-MAD, first guess at the structure, which DFT may not use (10 atoms): 11 s on 4 vCPUs (Intel Xeon).", "r²SCAN single point, 2 runs (10 atoms): 9 s (200 k-points) and 10 s (64 k-points, spin-polarised) on 4 vCPUs (AMD EPYC).", "r²SCAN relaxation (10 atoms, 64 k-points, 4 steps): 11 s on 4 vCPUs (AMD EPYC).", "r²SCAN single point with band energies, 3 runs (10 atoms, 64 k-points): from 7 s (bands at 24 k-points) to 14 s (bands at 52 k-points) on 4 vCPUs, summing to 33 s.", "Together these used 4.9 vCPU-minutes."]}}